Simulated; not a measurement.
{"formula": "Sr3CoIrO6", "space_group": "R-3c", "property": "surface energy and band edges", "of": {"face": "(1 0 -1 1)", "terminations": ["O, with SrCo at 0.25 Å beneath it as cut", "Sr, with O at 0.11 Å beneath it as cut"]}, "method": {"name": "r²SCAN on a slab, with HSE06 for the band edges that are marked so", "program": "dft", "known_error": "Magnets with a gap are untested, and on ten faces of other crystals ionisation energies were on average 0.8 eV too low in r²SCAN and 0.4 eV off in HSE06, and up to 1.7 and 1.1 too low."}, "notes": ["The slab was started in the crystal's magnetic order, and no other was tried at the face.", "The moments are sizes, for each element's outermost atoms, however deep those lie. Each is within a sphere whose radius is about 0.4 of its atom's shortest bond, so a change in that bond at the face changes the value by that alone.", "The cut breaks 22.7 Sr–O (2.47 to 2.74 Å), 4.5 Co–O (2.09 to 2.26 Å) and 2.3 Ir–O (2.03 Å) bonds per nm², for the two new faces together.", "The slab's two sides differ, so its energy and stress are their means, and any pair of numbers is in the order of the terminations.", "The slab's atoms weren't shaken in DFT, so any distortion that orders the orbitals at the face may have been missed. In our tests with a U on six faces whose ions have a choice of orbitals, shaking lowered two surface energies, by 12 and 23%.", "The slab is bare and stoichiometric. A learned potential (PET-OMat) chose its cut and starting positions, from which r²SCAN relaxed it, with its middle held. A reconstruction may have been missed.", "The values leave out spin–orbit coupling.", "The remaining notes are on the crystal's structure and ground state.", "The magnetic orders were compared without spin–orbit coupling, which is strong on Ir, and can change which is lowest.", "r²SCAN can choose the wrong magnetic order, or give one to a crystal that really has none."], "caution": "Some of these results are doubtful; see the notes after them.", "values": {"mean_surface_energy_J_per_m2": 1.17, "ionisation_energy_eV": [3.2, 3.23], "electron_affinity_eV": [2.88, 2.91], "ionisation_energy_hse06_eV": [4.12, 4.27], "electron_affinity_hse06_eV": [2.46, 2.61], "mean_tensile_surface_stress_averaged_over_directions_N_per_m": 0.3, "outer_atoms_move_out_from_slab_middle_A": [{"O": -0.05}, {"Sr": -0.19}], "moment_within_spheres_of_topmost_atoms_μB": [{"Co": 2.51, "Ir": 0.26}, {"Co": 2.66, "Ir": 0.37}], "their_moment_within_spheres_in_the_crystal_μB": [{"Co": 2.64, "Ir": 0.42}, {"Co": 2.64, "Ir": 0.42}]}, "structure": {"cell": {"a": 9.621, "c": 11.043}, "sites": [["Sr", "18e", 0.3659, 0, 0.25], ["Co", "6a", 0, 0, 0.25], ["Ir", "6b", 0, 0, 0], ["O", "36f", 0.0202, 0.1722, 0.3842]], "relaxed_in": "r²SCAN", "starting_structure": "a calculated one from the Materials Cloud three-dimensional crystals database, as copied in the data set Massive Atomic Diversity", "slab": {"atoms": 66, "thickness_A": 20.1, "surface_cell": {"a": 6.64, "b": 6.64, "gamma": 92.5}}}, "ground_state": {"method": "r²SCAN", "program": "dft", "energy_above_hull_meV_per_atom": 8, "magnetic_order": "ferromagnetic", "kind_of_order_is_decided_in_this_method": false}, "notes_on_the_results": {"notes": ["In r²SCAN+U (U = 2.3 eV on Co) the crystal has a gap of 0.45 eV. Here it's relaxed and cut without the U, which our slabs keep only for closed shells, or for magnets with a clear gap. The slab's d or f electrons may still have settled in other orbitals than the crystal's, which isn't checked directly.", "The remaining notes are on the crystal's structure and ground state.", "The magnetic order is undecided, since the lowest states are too close to rank with confidence.", "A distortion to a lower symmetry strains the crystal by up to 0.7% and shifts atoms by up to 0.08 Å, which is averaged out in the structure that is given.", "Without a U, the gap in r²SCAN of a compound with moments on an open d shell can be several times too narrow."]}, "run_times": {"this_property": ["The learned potential PET-OMat, first guess at the structure, which DFT may not use (22 atoms): 8 s on 4 vCPUs (AMD EPYC).", "The learned potential PET-OMat, screening and relaxations of candidate slabs, 4 runs: from 68 s (at most 96 atoms, 1 face) to 5.0 min (at most 96 atoms, 10 faces) on 16 vCPUs (AMD EPYC), summing to 12 min.", "r²SCAN relaxation in a fixed cell, 10 runs (spin-polarised, cell with vacuum): from 3.0 min (66 atoms, 12 k-points, 7 steps) to 26 min (110 atoms, 24 k-points, 9 steps) on 16 vCPUs (AMD EPYC), summing to 79 min.", "r²SCAN single point, 17 runs (spin-polarised): from 26 s (22 atoms, 150 k-points) to 14 min (110 atoms, 54 k-points, cell with vacuum) on 16 vCPUs (AMD EPYC), summing to 70 min.", "r²SCAN single point (110 atoms, 54 k-points, spin-polarised, cell with vacuum): 18 min on 32 vCPUs (AMD EPYC).", "r²SCAN single point with band energies, 4 runs (spin-polarised): from 14 s (22 atoms, 75 k-points, bands at 1 k-point) to 19 min (110 atoms, 54 k-points, bands at 17 k-points, cell with vacuum) on 16 vCPUs (AMD EPYC), summing to 32 min.", "r²SCAN single point with band energies (22 atoms, 30 k-points, bands at 1 k-point, spin-polarised): 29 s on 4 vCPUs (AMD EPYC).", "r²SCAN single point with band energies (110 atoms, 54 k-points, bands at 17 k-points, spin-polarised, cell with vacuum): 23 min on 32 vCPUs (AMD EPYC).", "HSE06 single point with band energies (22 atoms, 30 k-points, bands at 5 k-points, spin-polarised): 73 s on 16 vCPUs (AMD EPYC).", "HSE06 single point, 2 runs (spin-polarised, cell with vacuum): 6.7 min (44 atoms, 9 k-points) and 15 min (66 atoms, 6 k-points) on 16 vCPUs (AMD EPYC).", "HSE06 single point, 2 runs (66 atoms, 12 k-points, spin-polarised, cell with vacuum): 11 min each on 32 vCPUs (AMD EPYC).", "Together these used 91 vCPU-hours.", "These runs were for 4 cuts of its faces together."]}}